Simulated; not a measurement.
{"formula": "La6In5Al", "space_group": "Immm", "property": "Bader charges", "method": {"name": "r²SCAN, with Bader's analysis of the density", "program": "our DFT code", "known_error": "In our tests on over 100 crystals, our DFT code's and VASP's mean charges of an element differed by 0.01 e in the median, and by about 0.3 e at most, in perchlorates, where our DFT code's match a calculation with all the electrons."}, "notes": ["A Bader charge is not an oxidation state: in a salt it's usually smaller, and in an alloy it also counts how the atoms share the space.", "Our own script averages the atoms' charges, and gives any maximum of the density on a bond between two like atoms of a non-metal or metalloid to those atoms.", "Electrons between the atoms, as in an electride, count as an atom's unless the density has a maximum there."], "values": {"mean_charges_e": {"La": 1.17, "In": -1.16, "Al": -1.24}, "mean_basin_volumes_Å3": {"La": 26.3, "In": 35.0, "Al": 32.9}}, "structure": {"cell": {"a": 5.572, "b": 7.856, "c": 16.704}, "sites": [["La", "4g", 0, 0.257, 0], ["La", "8l", 0, 0.2463, 0.3363], ["In", "2b", 0, 0.5, 0.5], ["In", "4i", 0, 0, 0.1662], ["In", "4j", 0.5, 0, 0.3295], ["Al", "2c", 0.5, 0.5, 0]], "relaxed_in": "r²SCAN", "starting_structure": "a calculated one from the Alexandria database"}, "ground_state": {"method": "r²SCAN", "program": "our DFT code", "energy_above_hull_meV_per_atom": 35, "magnetic_order": "none"}, "run_times": {"this_property": ["Our DFT code, r²SCAN single point with Bader charges (12 atoms, 243 k-points): 12 s on 16 vCPUs (AMD EPYC)."]}}